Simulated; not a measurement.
{"formula": "Sr4CaO5", "space_group": "I4/m", "property": "relaxed structure and formation energy", "method": {"name": "r²SCAN", "program": "dft", "known_error": "On oxides and halides in our tests, it missed measured formation enthalpies by 0.07 eV per atom and volumes by 1% on average. Its competing phases and elements may have used any of our builds. Put on one zero, their energies agreed within 0.13 meV per atom in nine of ten, but about one magnetic run in fifty ended in another state."}, "notes": ["A learned potential took the relaxation's first steps, and DFT finished it. No distortion of lower symmetry was looked for, except any that an order of spins or orbitals brings, so the crystal may be unstable against one.", "The hull is built from a list of measured and predicted phases of these elements, in the same method. Most of those were relaxed by a learned potential and then loosely by DFT, which in a few left the potential's cell as it was.", "A label such as O1 counts that element's sites, in the structure's order.", "The formation energy is relative to fcc Sr (ferromagnetic in r²SCAN, unlike the real metal; the moments lower that metal by about 8 meV per Sr atom), fcc Ca and O₂ molecules.", "Our list of phases has no other structure of this formula, so none was compared.", "The gap in r²SCAN is typically 20 to 30% too narrow, by our tests."], "values": {"formation_energy_eV_per_atom": -3.004, "energy_above_hull_meV_per_atom": 20, "cohesive_energy_eV_per_atom": 5.35, "band_gap_eV": 3.87, "gap_is_direct": false, "least_direct_gap_eV": 3.95, "density_g_per_cm3": 4.73, "volume_Å3_per_atom": 16.5, "magnetic_order": "none", "dimensions_of_bonding": 3, "is_polar": false, "nearest_neighbours_Å": {"Ca–O": 2.45, "Sr–O": 2.53}, "neighbours": {"Sr": "6 O (1 at 2.53, 4 at 2.55 and 1 at 2.64 Å) [SrO₆ octahedron, angles 86 to 93°]", "Ca": "6 O (4 at 2.45 and 2 at 2.55 Å) [CaO₆ octahedron]", "O1": "4 Sr at 2.53 Å and 2 Ca at 2.55 Å", "O2": "1 Ca at 2.45 Å and 5 Sr (4 at 2.55 and 1 at 2.64 Å)"}, "shortest_distances_of_other_pairs_Å": {"Sr–Sr": 3.58, "Sr–Ca": 3.59}, "lowest_mixture_of_other_formulas": [{"formula": "SrO", "space_group": "Fm-3m", "share_of_atoms": 0.8, "formation_energy_eV_per_atom": -2.976, "structure_is_from": "the Materials Project"}, {"formula": "CaO", "space_group": "Fm-3m", "share_of_atoms": 0.2, "formation_energy_eV_per_atom": -3.219, "structure_is_from": "the Materials Project"}], "energy_above_that_mixture_meV_per_atom": 20}, "structure": {"cell": {"a": 8.044, "c": 5.101}, "sites": [["Sr", "8h", 0.2021, 0.3995, 0], ["Ca", "2a", 0, 0, 0], ["O", "2b", 0, 0, 0.5], ["O", "8h", 0.0952, 0.7102, 0]], "relaxed_in": "r²SCAN", "before_relaxation": {"source": "a calculated one from the Alexandria database", "space_group": "I4/m", "cell": {"a": 8.117, "c": 5.145}, "sites": [["Sr", "8h", 0.2022, 0.3993, 0], ["Ca", "2a", 0, 0, 0], ["O", "2b", 0, 0, 0.5], ["O", "8h", 0.0954, 0.71, 0]]}}, "notes_on_the_results": {"notes": ["Through its 6 O, Sr shares edges with 9 Sr and 3 Ca, and corners with 5 Sr (Sr–O–Sr 176 to 180°) and 1 Ca. Through its 6 O, Ca shares edges with 12 Sr, and corners with 4 Sr and 2 Ca (Ca–O–Ca 180°).", "The relaxed crystal is itself among the listed phases, one from Alexandria.", "No moments survive from a start with parallel spins.", "The band gap is indirect, from Γ to the zone-boundary point k = (0.5, 0.5, 0). The least direct gap lies at the zone-boundary point k = (0.5, 0.5, 0). Here k is in the reciprocal axes of the conventional cell."]}, "run_times": {"relaxation_and_ground_state": ["The learned potential PET-MAD, first guess at the structure, which DFT may not use (10 atoms): 15 s on 4 vCPUs (AMD EPYC).", "r²SCAN single point, 2 runs (10 atoms): 8 s (48 k-points, spin-polarised) and 10 s (256 k-points) on 4 vCPUs (AMD EPYC).", "r²SCAN relaxation (10 atoms, 48 k-points, 5 steps): 8 s on 4 vCPUs (AMD EPYC).", "r²SCAN single point with band energies, 2 runs (10 atoms, 48 k-points): 6 s (bands at 11 k-points) and 11 s (bands at 62 k-points) on 4 vCPUs (AMD EPYC).", "Together these used 3.9 vCPU-minutes."]}}